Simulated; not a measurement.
{"formula": "Tl3Mg2SbTe6", "space_group": "C2/m", "property": "plasma frequency and Fermi velocity", "method": {"name": "r²SCAN+rVV10", "program": "The DFT code and BoltzTraP2 26.3.1", "known_error": "In our tests on 28 metals, its plasma frequencies missed the measured ones by 13% in the median and were mostly too high, most of all in the magnets Fe and FeSn, at 1.7 and 2.6 times the measured."}, "notes": ["BoltzTraP2 interpolated the bands from 1241 irreducible k-points. The sums over the Fermi surface are at 300 K, without spin–orbit coupling. The plasma frequency is Drude's, unscreened. All electrons are taken to have one mean free path λ, which isn't calculated. Correlations that make electrons heavier are left out."], "structure": {"cell": {"a": 7.528, "b": 13.059, "c": 7.831, "beta": 108.43}, "sites": [["Tl", "2a", 0, 0, 0], ["Tl", "4g", 0, 0.3355, 0], ["Mg", "4h", 0, 0.168, 0.5], ["Sb", "2d", 0, 0.5, 0.5], ["Te", "4i", 0.2315, 0, 0.7211], ["Te", "8j", 0.2442, 0.3303, 0.7202]], "relaxed_in": "r²SCAN+rVV10", "starting_structure": "a calculated one from the Alexandria database"}, "values": {"plasma_frequency_eV": 2.7, "rms_fermi_velocity_1e5_m_per_s": 4.03, "resistivity_times_mean_free_path_1e-16_ohm_m2": 29.4, "lowest_plasma_frequency_eV": 2.48, "highest_plasma_frequency_eV": 3.06, "resistivity_times_mean_free_path_along_best_axis_1e-16_ohm_m2": 22.8, "resistivity_times_mean_free_path_along_worst_axis_1e-16_ohm_m2": 35.6}, "ground_state": {"method": "r²SCAN+rVV10", "program": "dft", "energy_above_hull_meV_per_atom": 45, "magnetic_order": "none"}, "notes_on_the_results": {"notes": ["The plasma frequency is 3.06 eV at 5° from [10−1], 2.52 at 7° from [101] and 2.48 along b, with a root mean square of 2.70. On their own k-mesh, these sums have 0.53 states per eV and atom at the Fermi level.", "The resistivity times λ is 22.8 × 10⁻¹⁶ Ω m² at 4° from [10−1], 33.3 at 7° from [101] and 35.6 along b, with a harmonic mean of 29.4."]}, "run_times": {"this_property": ["r²SCAN+rVV10 single point with band energies, 7 runs (12 atoms, 135 k-points): from 22 s (bands at 68 k-points) to 87 s (bands at 1,241 k-points) on 16 vCPUs (Intel Xeon), summing to 5.0 min.", "BoltzTraP2, band interpolation and Boltzmann transport, 4 runs (12 atoms, 4 bands): from 5 s (68 irreducible k-points) to 10 s (1,241 irreducible k-points) on 4 vCPUs (AMD EPYC), summing to 27 s.", "Together these used 83 vCPU-minutes."]}}